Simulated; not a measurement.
{"film": "amorphous SiO₂ of ordinary density, built by bond switching", "gas": "CH₄", "method": "Plane-wave PAW DFT in VASP 6.6.1, at Γ, in fixed periodic cells with one neutral molecule or atom of the gas. The learned potential PET-MAD-S 1.6, with D3, proposed the sites and paths, and chose the optimiser's steps. Any structure here was then relaxed on r²SCAN+rVV10's own forces, with a cutoff of 400 eV and VASP's standard PAW datasets for most non-metals. Those settings also gave the vibrations, and leave multiple bonds such as N₂'s about 1% too long. Energies are single points at those structures, with more accurate datasets and a cutoff of 600 eV, in r²SCAN+rVV10, rev-vdW-DF2, PBE0-D3(BJ) and r²SCAN. The last lacks long-range dispersion, and any of them may prefer another site or path than the first's. Spin is assumed to be absent. Energies have no zero-point or thermal term, unless they say so.", "cells": "The film is modelled by 5 periodic cells, with no surface, which were chosen from 12 for a low energy and a wide gap. Each was built from chosen groups, with no dangling bond, by Wooten, Winer and Weaire's bond switching on our own rough springs, at a chosen 2.2 g/cm³, so its chemistry is assumed, and a deposited film has more defects. The learned potential PET-MAD-S 1.6 then relaxed each, with or without a brief anneal, and kept whichever of 50 or more local disturbances lowered it, and r²SCAN+rVV10 relaxed it to zero stress. This case tried 5 of them, with their atoms relaxed again in VASP.", "check_against_measurements": "This case has no verdict of its own. r²SCAN+rVV10's medians, with zero-point energy, were compared with measurements by marks that were set beforehand. Plain, melt-quenched amorphous SiO₂ passes, against silica glass. For He, Ne, H₂, O₂, Ar and N₂ the barriers to diffusion are off by 0.11 eV (14%) on average, and the permeabilities, at 200 to 1,000 °C, by a factor of 5. With Kr too, the permeabilities' activation energies are off by 0.16 eV (19%). Ar's barriers are too high, and O₂'s and N₂'s too low. SiO₂ of ordinary density that was built by bond switching is too open: its permeabilities are about 30 times too high, and their activation energies just miss their mark of 25%. A looser set of four barriers to diffusion, whose real films may differ from these cells, is off by 44%, and misses its mark of 35%. He's in amorphous ZrSiO₄ is within 1%, and water's is too low by under 10% in SiO₂ and by about a quarter in porous SiCOH, but H₂'s in hydrogenated carbon is six times too high. Against membranes that probably have pores or defects, with no mark, the activation energies of He and H₂ in SiC:H are six to eight times too high, and in the most methylated SiCOH, He's is about 20% too high and CO₂'s a third of the measured one. So a deposited film may pass a gas far more easily than these cells do.", "known_errors": "These are of the barrier to permeation in r²SCAN+rVV10, with percentages of the values' mean size. A case's cells scatter by 0.42 eV (37%) on average, as a standard deviation, so a median of five is itself rough. In cells of 22 films, nearly all of light elements, eight k-points or single points in a second code (our DFT code) each moved it by under 0.01 eV (under 1%) on average. Relaxing at the final settings moved it by 0.02 eV (1%), mostly through one cell that fell by a fifth. In the learned potential, eight copies of the cell with one molecule lowered it by 0.04 eV (3%) on average, and by up to 0.12 eV, in the 20 that converged. A harder search from another seed gave the same value, to 0.03 eV, in 24 of 28 cells, a lower one in two, a higher one in one, and no path in one. ", "film_alone": {"atoms_in_a_cell": {"Si": 36, "O": 72}, "density_g_per_cm3": 2.24, "median_gap_at_Γ_eV": {"r²SCAN+rVV10": 6.28, "rev-vdW-DF2": 5.5, "PBE0-D3(BJ)": 8.31, "r²SCAN": 6.41}}, "definitions": "A cell's path is the lowest that was found on which the gas can go on without end, in any one direction, through the periodic film. A window is a narrow place between two voids, and a top is a maximum of the energy along a path. The barrier to permeation is the highest top's energy minus the free gas's, and is negative where the whole path lies below that. The barrier to diffusion is that top's energy minus the cell's lowest site's, for a gas that has come to equilibrium among the sites. The gas has to stay whole, with no new covalent bond, though it may bind to a metal's ion, and H₂O, NH₃, HF and H₂ to any cation. Nothing here includes pinholes, cracks, grain boundaries, pores wider than a cell or transport after a reaction, any of which can carry far more in a real film. The potential searched the windows, dropping any hop in which the gas reacts, and it alone shows that a path joins up. DFT converged those of its tops that could be the highest, and their rivals, and then relaxed to both sides of the highest. A ring is a loop of the film's bonds at that top. The gas is followed in straight lines from the top to the minima on both sides, and may cross the smallest ring well before or after the top, which counts only if that ring is still whole. A larger ring is also named if one was found around the gas at the top. A top's lowest vibration is taken for the one along the path, and is left out. The gas's vibrations are harmonic, with the film held. One whose force constant is negative or under 0.05 eV/Å² is listed as soft, and is raised to that wherever it's used. The film's strain energy is that of its atoms as they stand, with the gas taken away, minus the relaxed film's. Two of the film's atoms count as bonded up to 0.33 Å beyond their covalent radii's sum, but not a metal to a metal, Si or Ge, nor two cations that only share an edge. A bond is listed as broken or made only if their distance also changes by more than 0.5 Å.", "cells_with_a_value": 5, "median_barrier_to_permeation_eV": {"r²SCAN+rVV10": 1.32, "rev-vdW-DF2": 1.44, "PBE0-D3(BJ)": 1.33, "r²SCAN": 1.61}, "methods_with_dispersion_agree_on_that": {"on_the_sign": true, "spread_eV": 0.12, "as_a_percent_of_r²SCAN+rVV10's": 9}, "median_barrier_to_diffusion_eV": {"r²SCAN+rVV10": 1.59, "rev-vdW-DF2": 1.67, "PBE0-D3(BJ)": 1.63, "r²SCAN": 1.65}, "r²SCAN+rVV10's_medians_with_the_gas's_zero-point_energy_eV": {"permeation": 1.47, "diffusion": 1.7}, "rough_permeability": {"about": "By transition-state theory at each cell's highest top alone: (kT/h) × (q_top/q_gas) × exp(−E/kT) × L²/(3V) ÷ RT. E is the barrier to permeation with no zero-point energy, L the path's repeat and V the cell's volume. q_top is the partition function of the gas's vibrations there, less the lowest, and q_gas the free ideal gas's in a unit volume, both from the bottoms of their wells. Every method takes r²SCAN+rVV10's vibrations. For a dilute gas, the flux through a film is this times the difference in pressure, divided by the thickness. It leaves out other paths and tops, tunnelling, the film's own motion and any change in the film on heating. It's therefore uncertain by a power of ten at best, and by many where the barrier is high, the film is cold or the cells differ.", "median_log10_of_mol_per_m_s_Pa": {"25 °C": {"r²SCAN+rVV10": -40.0, "rev-vdW-DF2": -41.9, "PBE0-D3(BJ)": -40.2, "r²SCAN": -45.0}, "200 °C": {"r²SCAN+rVV10": -30.9, "rev-vdW-DF2": -32.1, "PBE0-D3(BJ)": -31.1, "r²SCAN": -34.0}, "400 °C": {"r²SCAN+rVV10": -26.2, "rev-vdW-DF2": -27.1, "PBE0-D3(BJ)": -26.3, "r²SCAN": -28.4}, "900 °C": {"r²SCAN+rVV10": -21.4, "rev-vdW-DF2": -21.9, "PBE0-D3(BJ)": -21.5, "r²SCAN": -22.7}}, "r²SCAN+rVV10's_in_each_cell": {"25 °C": [-25.3, -46.9, -40.0, -39.0, -40.3], "200 °C": [-21.5, -35.3, -30.9, -30.2, -31.1], "400 °C": [-19.5, -29.4, -26.2, -25.7, -26.4], "900 °C": [-17.3, -23.4, -21.4, -21.0, -21.5]}}, "by_cell": {"cell 1": {"search": "The potential tried 71 windows and relaxed 25 hops among 28 sites, in 17,212 force calls. The path repeats after 12.2 Å. DFT was run at 2 of its 8 tops, and at 0 of rival paths.", "highest_top": {"energy_above_the_free_gas_eV": {"r²SCAN+rVV10": 0.5, "rev-vdW-DF2": 0.62, "PBE0-D3(BJ)": 0.51, "r²SCAN": 0.78}, "r²SCAN+rVV10": {"zero-point_energy_above_the_free_gas's_eV": 0.11, "gas's_wavenumbers_per_cm": [190, 250, 300, 330, 470, 1320, 1340, 1350, 1550, 1580, 3060, 3170, 3200, 3250], "gas's_bonds_Å": [1.08, 1.084, 1.087, 1.089], "nearest_contacts_Å": "H···O 2.16, H···O 2.30, H···O 2.34, H···O 2.38, H···O 2.43, H···Si 2.55", "gas's_Bader_charge": 0.01, "from_its_centre_to_the_untouched_film's_nearest_atom_Å": 2.54, "film's_largest_move_Å": "O 0.26", "film's_strain_energy_eV": 0.23, "film's_bonds_changed": "none", "gas's_atoms_from_its_centre_Å": "C 0.00 0.00 0.00; H -0.94 -0.36 -0.40; H -0.14 0.93 0.54; H 0.69 0.17 -0.82; H 0.40 -0.74 0.69", "film's_atoms_within_4_Å_of_that_centre": "O 0.56 -2.54 -0.94; O -2.46 0.94 1.06; O -1.64 1.91 -1.51; O 2.71 -0.93 -0.97; O 1.10 2.49 1.35; O 2.68 0.34 1.43; Si -2.30 2.16 -0.03; O -2.15 -2.32 -0.76; Si 2.15 -2.43 -1.20; Si 3.50 0.06 0.05; Si 2.14 1.63 2.24; Si -0.88 -3.10 -1.42; O -1.39 3.27 0.74; O -1.98 -2.60 1.76; Si -2.55 0.92 2.69; O -1.15 1.30 3.41; Si 0.05 3.72 1.30; O 3.62 1.52 -0.64"}}, "barrier_to_diffusion_eV": {"r²SCAN+rVV10": 0.81, "rev-vdW-DF2": 0.88, "PBE0-D3(BJ)": 0.8, "r²SCAN": 0.81}, "the_step_across_that_top_in_r²SCAN+rVV10": {"gas's_move_Å": 4.7, "film's_largest_move_Å": 0.3, "smallest_ring_found_that_the_gas_passes_through": "Si₈O₈", "larger_ring_found_around_the_gas_at_the_top": "Si₁₀O₁₀", "top_above_the_minima_on_its_two_sides,_at_the_relaxations'_settings_eV": [0.02, 0.64]}}, "cell 2": {"search": "The potential tried 71 windows and relaxed 13 hops among 30 sites, in 18,226 force calls. The path repeats after 11.5 Å. DFT was run at 2 of its 4 tops, and at 0 of rival paths.", "highest_top": {"energy_above_the_free_gas_eV": {"r²SCAN+rVV10": 1.71, "rev-vdW-DF2": 1.85, "PBE0-D3(BJ)": 1.7, "r²SCAN": 1.99}, "r²SCAN+rVV10": {"it_is": "a converged saddle", "zero-point_energy_above_the_free_gas's_eV": 0.17, "gas's_wavenumbers_per_cm": [310, 330, 400, 500, 600, 1340, 1350, 1390, 1560, 1600, 3100, 3200, 3260, 3320], "gas's_bonds_Å": [1.071, 1.077, 1.082, 1.084], "nearest_contacts_Å": "H···O 2.11, H···O 2.18, H···O 2.21, H···O 2.22, H···O 2.29, H···O 2.29", "gas's_Bader_charge": 0.01, "from_its_centre_to_the_untouched_film's_nearest_atom_Å": 2.22, "film's_largest_move_Å": "O 0.46", "film's_strain_energy_eV": 0.55, "film's_bonds_changed": "none", "gas's_atoms_from_its_centre_Å": "C 0.01 0.00 0.00; H 0.21 -0.56 -0.90; H -0.43 -0.61 0.77; H -0.78 0.71 -0.21; H 0.93 0.46 0.34", "film's_atoms_within_4_Å_of_that_centre": "O 0.42 -2.54 0.72; O -1.66 -1.87 -0.94; O 0.23 2.58 -0.70; O -1.04 0.90 -2.41; O 0.35 1.77 2.11; O 0.40 -0.73 2.82; Si 0.03 2.81 0.92; Si 1.13 -1.93 2.01; Si -0.74 -3.02 -0.27; Si -0.77 2.43 -1.97; O 2.57 -1.39 1.47; Si 0.41 0.78 3.38; O -1.57 3.18 1.04; Si -1.06 0.06 -3.77; Si -2.50 -2.01 -2.30"}}, "barrier_to_diffusion_eV": {"r²SCAN+rVV10": 2.04, "rev-vdW-DF2": 2.17, "PBE0-D3(BJ)": 2.06, "r²SCAN": 2.08}, "the_step_across_that_top_in_r²SCAN+rVV10": {"gas's_move_Å": 5.6, "film's_largest_move_Å": 0.1, "smallest_ring_found_that_the_gas_passes_through": "Si₇O₇", "top_above_the_minima_on_its_two_sides,_at_the_relaxations'_settings_eV": [1.88, 2.06]}}, "cell 3": {"search": "The potential tried 71 windows and relaxed 25 hops among 27 sites, in 23,930 force calls. The path repeats after 11.6 Å. DFT was run at 1 of its 6 tops, and at 3 of rival paths.", "highest_top": {"energy_above_the_free_gas_eV": {"r²SCAN+rVV10": 1.32, "rev-vdW-DF2": 1.44, "PBE0-D3(BJ)": 1.33, "r²SCAN": 1.61}, "r²SCAN+rVV10": {"it_is": "a converged saddle", "zero-point_energy_above_the_free_gas's_eV": 0.16, "gas's_wavenumbers_per_cm": [270, 290, 350, 400, 550, 1320, 1350, 1370, 1560, 1620, 3100, 3210, 3290, 3400], "gas's_bonds_Å": [1.066, 1.074, 1.085, 1.086], "nearest_contacts_Å": "H···O 1.95, H···O 2.07, H···O 2.27, H···O 2.29, H···O 2.30, H···O 2.32", "gas's_Bader_charge": -0.01, "from_its_centre_to_the_untouched_film's_nearest_atom_Å": 2.23, "film's_largest_move_Å": "O 0.39", "film's_strain_energy_eV": 0.48, "film's_bonds_changed": "none", "gas's_atoms_from_its_centre_Å": "C 0.00 0.00 0.00; H 0.57 0.76 -0.50; H -0.27 -0.75 -0.73; H -0.87 0.46 0.46; H 0.56 -0.45 0.79", "film's_atoms_within_4_Å_of_that_centre": "O -1.09 1.12 -2.01; O -1.77 -1.74 1.20; O 1.63 1.17 1.99; O 0.86 -1.92 2.04; O 2.46 1.59 -0.52; Si 2.77 0.84 0.87; O 2.86 -0.77 0.73; Si -2.55 1.07 -1.31; O -2.95 -0.43 -0.93; Si -2.58 -1.84 -0.19; O -2.55 1.97 0.04; Si -0.70 -2.21 2.32; O -1.66 -2.72 -1.20; O -0.43 3.47 0.45; O -0.24 -1.59 -3.15; Si 2.42 -2.02 1.69; Si -0.23 1.96 -3.09; O 1.00 2.74 -2.38; Si 2.21 2.98 -1.31"}}, "barrier_to_diffusion_eV": {"r²SCAN+rVV10": 1.53, "rev-vdW-DF2": 1.58, "PBE0-D3(BJ)": 1.53, "r²SCAN": 1.55}, "the_step_across_that_top_in_r²SCAN+rVV10": {"gas's_move_Å": 3.8, "film's_largest_move_Å": 0.4, "smallest_ring_found_that_the_gas_passes_through": "Si₇O₇", "top_above_the_minima_on_its_two_sides,_at_the_relaxations'_settings_eV": [0.81, 0.79]}}, "cell 4": {"search": "The potential tried 71 windows and relaxed 12 hops among 50 sites, in 15,980 force calls. The path repeats after 12.3 Å. DFT was run at 1 of its 4 tops, and at 2 of rival paths.", "highest_top": {"energy_above_the_free_gas_eV": {"r²SCAN+rVV10": 1.28, "rev-vdW-DF2": 1.36, "PBE0-D3(BJ)": 1.29, "r²SCAN": 1.55}, "r²SCAN+rVV10": {"it_is": "a converged saddle", "zero-point_energy_above_the_free_gas's_eV": 0.14, "gas's_wavenumbers_per_cm": [220, 270, 360, 390, 500, 1320, 1340, 1350, 1550, 1570, 3060, 3210, 3270, 3350], "gas's_bonds_Å": [1.07, 1.076, 1.081, 1.09], "nearest_contacts_Å": "H···O 2.18, H···O 2.22, H···O 2.22, H···O 2.23, H···O 2.39, H···Si 2.42", "gas's_Bader_charge": 0.01, "from_its_centre_to_the_untouched_film's_nearest_atom_Å": 2.29, "film's_largest_move_Å": "O 0.41", "film's_strain_energy_eV": 0.46, "film's_bonds_changed": "none", "gas's_atoms_from_its_centre_Å": "C 0.00 0.00 0.00; H -0.98 -0.04 0.44; H 0.14 1.00 -0.37; H 0.06 -0.69 -0.81; H 0.77 -0.28 0.72", "film's_atoms_within_4_Å_of_that_centre": "O 0.46 0.59 -2.54; O -0.41 0.39 2.73; O 0.99 2.32 1.20; O -1.30 -1.88 1.66; O -1.36 -2.40 -0.92; Si 0.58 1.66 2.65; O 2.18 2.07 -1.24; Si -0.74 -1.18 2.99; Si 2.01 0.99 -2.43; Si 2.38 2.29 0.34; O 1.30 -2.93 -0.97; Si -0.09 -2.89 -1.81; Si -1.93 -2.83 0.54; Si -0.22 -0.47 -3.55; O 2.98 -0.26 -2.07; O 0.15 -1.98 -3.12; O 3.35 1.18 1.07; O -1.81 -0.35 -3.35"}}, "barrier_to_diffusion_eV": {"r²SCAN+rVV10": 1.59, "rev-vdW-DF2": 1.67, "PBE0-D3(BJ)": 1.63, "r²SCAN": 1.65}, "the_step_across_that_top_in_r²SCAN+rVV10": {"gas's_move_Å": 5.2, "film's_largest_move_Å": 0.3, "smallest_ring_found_that_the_gas_passes_through": "Si₇O₇", "top_above_the_minima_on_its_two_sides,_at_the_relaxations'_settings_eV": [1.11, 1.58]}}, "cell 5": {"search": "The potential tried 71 windows and relaxed 15 hops among 22 sites, in 19,454 force calls. The path repeats after 11.9 Å. DFT was run at 2 of its 2 tops, and at 0 of rival paths.", "highest_top": {"energy_above_the_free_gas_eV": {"r²SCAN+rVV10": 1.35, "rev-vdW-DF2": 1.44, "PBE0-D3(BJ)": 1.38, "r²SCAN": 1.64}, "r²SCAN+rVV10": {"it_is": "a converged saddle", "zero-point_energy_above_the_free_gas's_eV": 0.14, "gas's_wavenumbers_per_cm": [210, 330, 440, 460, 530, 1340, 1340, 1370, 1560, 1580, 3070, 3170, 3210, 3230], "gas's_bonds_Å": [1.081, 1.083, 1.085, 1.087], "nearest_contacts_Å": "H···O 2.18, H···O 2.29, H···O 2.32, H···O 2.33, H···Si 2.59, H···Si 2.72", "gas's_Bader_charge": 0.0, "from_its_centre_to_the_untouched_film's_nearest_atom_Å": 2.13, "film's_largest_move_Å": "O 0.57", "film's_strain_energy_eV": 0.71, "film's_bonds_changed": "none", "gas's_atoms_from_its_centre_Å": "C 0.00 0.00 0.00; H -0.25 -0.72 0.78; H -0.29 1.01 0.26; H -0.52 -0.30 -0.90; H 1.08 0.01 -0.14", "film's_atoms_within_4_Å_of_that_centre": "O -0.11 0.70 2.56; O 1.17 -1.77 -1.64; O 0.49 0.71 -2.55; O -2.39 0.63 1.17; Si 1.51 -0.53 -2.63; Si -1.70 0.95 2.58; O 2.29 -0.51 2.34; Si -3.20 0.86 -0.19; Si 0.94 -0.32 3.20; O -2.52 1.95 -1.17; O 1.59 -3.03 0.70; Si 2.14 -2.75 -0.80; O -3.46 -0.55 -0.97; O 2.97 0.06 -2.15; O 0.23 -1.75 3.33; O 3.85 0.33 0.46"}}, "barrier_to_diffusion_eV": {"r²SCAN+rVV10": 1.66, "rev-vdW-DF2": 1.71, "PBE0-D3(BJ)": 1.69, "r²SCAN": 1.69}, "the_step_across_that_top_in_r²SCAN+rVV10": {"gas's_move_Å": 6.3, "film's_largest_move_Å": 0.1, "smallest_ring_found_that_the_gas_passes_through": "Si₈O₈", "top_above_the_minima_on_its_two_sides,_at_the_relaxations'_settings_eV": [1.62, 1.62]}}}, "run_times": ["r²SCAN+rVV10 relaxation and vibrations of the free gas, in VASP (5 atoms): 632 s on 16 vCPUs (Intel Xeon).", "single points in r²SCAN+rVV10, then rev-vdW-DF2, then r²SCAN, then PBE0-D3(BJ), in VASP, 16 runs (5 to 113 atoms): 166 to 1,946 s each on 16 vCPUs (AMD EPYC, Intel Xeon).", "r²SCAN+rVV10 relaxation of the film alone, in VASP, 9 runs (108 atoms): 242 to 558 s each on 16 vCPUs (AMD EPYC, Intel Xeon).", "the search for sites and paths with the learned potential PET-MAD-S 1.6, 5 runs (113 atoms): 2,563 to 4,466 s each on 16 vCPUs (AMD EPYC, Intel Xeon).", "r²SCAN+rVV10 relaxation of the gas at a site, in VASP, 17 runs (113 atoms): 158 to 724 s each on 16 vCPUs (AMD EPYC, Intel Xeon).", "r²SCAN+rVV10 search for the saddle at a top, in VASP, 13 runs (113 atoms): 294 to 1,873 s each on 16 vCPUs (AMD EPYC, Intel Xeon).", "r²SCAN+rVV10 relaxations from both sides of the highest top, in VASP, 5 runs (113 atoms): 1,251 to 2,762 s each on 16 vCPUs (AMD EPYC, Intel Xeon).", "single points in r²SCAN+rVV10, in VASP, 10 runs (108 atoms): 203 to 508 s each on 16 vCPUs (AMD EPYC, Intel Xeon).", "r²SCAN+rVV10 vibrations of the gas in the held film, in VASP, 10 runs (113 atoms): 1,175 to 2,428 s each on 16 vCPUs (AMD EPYC, Intel Xeon)."]}